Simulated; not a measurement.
{"material": "amorphous Al₆₁Zr₂₂Hf₁₁Si₆ oxide", "family": "amorphous high-κ oxides", "design": {"base": "Al", "second": "Hf", "second_percent": 11, "third": "Si", "third_percent": 6, "fourth": "Zr", "fourth_percent": 22, "nitrogen": 0}, "nominal_atomic_percent": {"Al": 22.63, "Hf": 4.08, "O": 62.89, "Si": 2.23, "Zr": 8.16}, "method": "One cell of this glass, which learned potentials quenched from the melt and DFT then relaxed. One cell's values scatter about the glass's. Springs kept the hot anions from pairing. So fast a quench leaves more disorder than a real glass has, and the composition may really crystallise or unmix. VASP then calculated the cells in r²SCAN+rVV10 at one k-point, without spin. A cell counts as relaxed if no force is over 0.15 eV/Å. A learned potential proposes how the ions follow a strain or a field, and directions in which it slides are pinned. That can leave one cell's modulus a fifth too high. The moduli are Voigt's averages, an upper bound. Neighbours are counted within 1.32 times the cation's usual distance to its three nearest anions, and their means are over the cations. The mean bond length averages each kind of bond's median. The formation energy is from the elements' crystals and molecules, whose runs had their own cutoff and k-meshes, with no correction. The electrons' responses are plain r²SCAN's. The spectrum is of independent electrons on a finer mesh, with the empty bands raised by HSE06's shift. Tauc's line is fitted where α is 30,000 to 200,000 per cm, and no gap is given where it ends well below the cells' lowest transitions. The index is at 633 nm, from ε∞ in a finite field, with that spectrum's dispersion.", "check_against_measurements": {"summary": "Against measurements on dense films and bulk glasses of oxides and oxynitrides, this method's mean error, and its root-mean-square error in a change, were: density 1% low and 5% (45 cases); Young's modulus 18% low and 21% (29 cases); index 1% high and 3% (34 cases); dielectric constant κ 3% low and 37% (76 cases); Tauc gap 13% low and 23% (31 cases, and 1 with no value). Over amorphous materials of all sorts, they were 1% high and 2% for 50 bond lengths, and 1% high and 13% for 53 coordination numbers. No formation energy or thermal conductivity was compared.", "properties": {"density": {"bar": "met", "least_change_taken_as_resolved": "12%"}, "Young's modulus": {"bar": "missed, with an error in a change of 21% (23% among films), against a bar of 11% and 64% for predicting no change", "least_change_taken_as_resolved": "26%"}, "refractive index": {"bar": "missed, with an error in a change of 4.1% among films, against a bar of 3.5% and 19% for predicting no change", "least_change_taken_as_resolved": "7%"}, "dielectric constant κ": {"bar": "missed, with an error in a change of 37% (45% among films), against a bar of 15% and 90% for predicting no change", "least_change_taken_as_resolved": "57%"}, "Tauc gap": {"bar": "missed, with an error in a change of 23%, against a bar of 9% and 39% for predicting no change", "least_change_taken_as_resolved": "26%"}, "mean bond length": {"bar": "missed, with an error in a change of 2.7% among films, against a bar of 2% and 22% for predicting no change", "least_change_taken_as_resolved": "4%"}, "mean coordination number": {"bar": "missed, with an error in a change of 13% (15% among films), against a bar of 10% and 69% for predicting no change", "least_change_taken_as_resolved": "17%"}}}, "atoms_in_the_cell": {"Al": 22, "Hf": 4, "O": 61, "Si": 2, "Zr": 8}, "density_g_per_cm3": 4.442, "youngs_modulus_gpa": 136.358, "mean_coordination": 4.972, "mean_bond_length_angstrom": 1.92, "formation_energy_ev_per_atom": -3.353, "static_dielectric_constant": 12.461, "refractive_index": 1.836, "tauc_gap_ev": 5.703, "bulk_modulus_gpa": 109.33, "shear_modulus_gpa": 52.765, "electronic_dielectric_constant": 3.296, "hse06_gap_between_levels_at_gamma_ev": 5.721, "failures": [], "structure_from_the_learned_potential": {"cubic_cell_side_angstrom": 10.467, "positions_angstrom": {"Al": [[10.126, 4.515, 9.203], [6.813, 4.627, 7.875], [7.574, 7.182, 2.506], [0.007, 2.866, 6.135], [9.673, 8.714, 6.203], [10.372, 7.6, 9.059], [9.672, 1.865, 8.488], [6.412, 7.645, 7.723], [0.379, 5.605, 1.032], [5.377, 1.32, 5.18], [9.587, 5.622, 6.392], [6.299, 0.111, 1.79], [8.454, 4.385, 2.744], [8.391, 9.622, 9.797], [1.453, 9.623, 4.383], [4.831, 6.67, 1.104], [7.79, 2.742, 0.082], [6.912, 9.206, 4.696], [7.238, 3.598, 5.249], [1.037, 9.87, 7.824], [7.862, 6.441, 10.181], [5.659, 9.706, 9.286]], "Hf": [[0.264, 8.698, 1.723], [5.849, 3.12, 2.47], [3.785, 1.464, 8.579], [0.673, 1.287, 0.513]], "O": [[6.57, 7.573, 6.016], [6.77, 9.664, 0.261], [2.684, 5.84, 7.737], [1.613, 8.395, 8.681], [0.035, 9.96, 3.39], [9.22, 5.386, 0.04], [4.625, 10.079, 1.99], [8.773, 7.883, 9.885], [2.549, 4.454, 4.549], [9.632, 1.654, 1.925], [2.612, 0.312, 7.323], [0.816, 9.453, 6.012], [9.624, 2.717, 10.119], [4.288, 3.665, 1.563], [3.709, 8.035, 0.686], [5.803, 4.153, 4.336], [1.604, 2.723, 1.726], [7.623, 5.727, 3.487], [5.409, 4.848, 6.83], [4.598, 6.313, 2.809], [1.839, 8.15, 3.451], [9.277, 1.552, 6.721], [10.395, 4.459, 5.344], [6.434, 7.963, 3.562], [4.006, 5.718, 10.317], [4.885, 8.113, 8.534], [7.452, 3.979, 1.384], [1.957, 10.058, 1.164], [9.187, 7.638, 2.198], [0.57, 0.799, 8.883], [2.561, 1.878, 10.128], [8.291, 0.813, 9.023], [2.557, 0.497, 4.622], [7.133, 9.167, 8.256], [1.769, 2.604, 6.399], [4.098, 2.012, 6.189], [10.237, 3.46, 7.831], [10.082, 6.043, 8.125], [7.402, 10.298, 3.191], [9.824, 9.027, 7.963], [9.855, 9.983, 0.468], [7.247, 3.466, 9.045], [3.91, 6.396, 5.36], [1.903, 5.433, 2.097], [0.181, 2.102, 4.463], [5.648, 0.781, 8.331], [3.732, 3.454, 8.561], [9.526, 7.143, 5.629], [6.636, 6.776, 0.984], [8.388, 9.763, 5.58], [0.742, 7.238, 0.31], [6.726, 2.137, 6.028], [5.859, 10.204, 5.697], [7.95, 4.711, 6.441], [10.097, 4.713, 2.437], [6.646, 1.711, 1.08], [5.374, 1.554, 3.499], [8.108, 3.003, 3.831], [4.029, 10.23, 9.913], [6.982, 6.23, 8.642], [1.15, 4.673, 10.146]], "Si": [[2.627, 1.305, 5.985], [3.534, 9.669, 0.922]], "Zr": [[1.064, 3.631, 3.418], [2.925, 3.831, 0.164], [3.465, 4.479, 6.589], [2.785, 6.354, 3.645], [7.457, 0.537, 7.114], [5.811, 6.231, 4.696], [3.176, 7.173, 9.086], [9.118, 0.998, 3.596]]}}, "structure_relaxed_by_dft": {"cubic_cell_side_angstrom": 10.469, "positions_angstrom": {"Al": [[10.126, 4.515, 9.2], [6.809, 4.639, 7.884], [7.566, 7.19, 2.501], [10.469, 2.854, 6.141], [9.667, 8.716, 6.205], [10.371, 7.606, 9.057], [9.675, 1.859, 8.496], [6.41, 7.653, 7.722], [0.39, 5.601, 1.024], [5.378, 1.317, 5.177], [9.586, 5.619, 6.39], [6.289, 0.122, 1.81], [8.472, 4.395, 2.747], [8.386, 9.629, 9.824], [1.446, 9.621, 4.373], [4.835, 6.661, 1.095], [7.8, 2.745, 0.089], [6.903, 9.189, 4.722], [7.245, 3.598, 5.258], [1.038, 9.871, 7.82], [7.869, 6.449, 10.18], [5.656, 9.711, 9.292]], "Hf": [[0.268, 8.69, 1.725], [5.867, 3.135, 2.481], [3.781, 1.467, 8.584], [0.682, 1.287, 0.512]], "O": [[6.569, 7.598, 6.011], [6.76, 9.675, 0.273], [2.684, 5.856, 7.723], [1.608, 8.403, 8.69], [0.033, 9.966, 3.379], [9.23, 5.391, 0.036], [4.617, 10.086, 1.998], [8.778, 7.892, 9.887], [2.548, 4.459, 4.54], [9.636, 1.664, 1.922], [2.615, 0.304, 7.325], [0.808, 9.46, 6.006], [9.627, 2.718, 10.12], [4.305, 3.677, 1.569], [3.712, 8.031, 0.693], [5.81, 4.16, 4.35], [1.604, 2.719, 1.736], [7.621, 5.73, 3.478], [5.409, 4.864, 6.842], [4.613, 6.297, 2.8], [1.824, 8.153, 3.425], [9.277, 1.542, 6.73], [10.382, 4.445, 5.342], [6.429, 7.967, 3.562], [4.01, 5.716, 10.307], [4.889, 8.117, 8.546], [7.468, 3.98, 1.39], [1.953, 10.055, 1.157], [9.18, 7.641, 2.188], [0.574, 0.793, 8.884], [2.564, 1.879, 10.138], [8.293, 0.812, 9.038], [2.57, 0.477, 4.619], [7.134, 9.172, 8.268], [1.765, 2.591, 6.4], [4.097, 2.013, 6.185], [10.23, 3.455, 7.832], [10.085, 6.045, 8.118], [7.399, 10.296, 3.204], [9.829, 9.031, 7.957], [9.859, 9.986, 0.473], [7.251, 3.477, 9.054], [3.912, 6.402, 5.339], [1.929, 5.416, 2.068], [0.18, 2.08, 4.474], [5.644, 0.78, 8.334], [3.721, 3.458, 8.555], [9.52, 7.143, 5.627], [6.637, 6.778, 0.978], [8.384, 9.764, 5.587], [0.751, 7.237, 0.306], [6.729, 2.133, 6.025], [5.855, 10.208, 5.704], [7.948, 4.717, 6.447], [10.115, 4.721, 2.435], [6.659, 1.714, 1.092], [5.389, 1.557, 3.495], [8.118, 3.016, 3.835], [4.025, 10.237, 9.917], [6.992, 6.244, 8.64], [1.152, 4.67, 10.133]], "Si": [[2.628, 1.294, 5.983], [3.532, 9.667, 0.923]], "Zr": [[1.058, 3.62, 3.433], [2.925, 3.838, 0.185], [3.465, 4.477, 6.594], [2.794, 6.357, 3.625], [7.456, 0.537, 7.126], [5.813, 6.234, 4.693], [3.167, 7.176, 9.092], [9.108, 0.996, 3.589]]}}, "run_times": ["melt and quench on the learned potential PET-MAD-S 1.6 (with VASP's single points, to correct its pressure), 6 runs (97 to 100 atoms): 5,903 to 8,176 s each on 4 vCPUs (AMD EPYC).", "r²SCAN+rVV10 relaxation in VASP, 6 runs (97 to 100 atoms): 294 to 685 s each on 16 vCPUs (AMD EPYC, Intel Xeon).", "r²SCAN response to a field in VASP, 4 runs (97 to 100 atoms): 847 to 1,303 s each on 16 vCPUs (AMD EPYC, Intel Xeon).", "r²SCAN+rVV10 force constants in VASP, 4 runs (97 to 100 atoms): 555 to 756 s each on 16 vCPUs (AMD EPYC, Intel Xeon).", "r²SCAN+rVV10 elastic constants in VASP, 6 runs (97 to 100 atoms): 596 to 1,908 s each on 16 vCPUs (AMD EPYC, Intel Xeon).", "HSE06 levels in VASP, 4 runs (97 to 100 atoms): 166 to 215 s each on 16 vCPUs (AMD EPYC, Intel Xeon).", "r²SCAN optical spectrum in VASP, 4 runs (97 to 100 atoms): 426 to 908 s each on 16 vCPUs (AMD EPYC, Intel Xeon)."]}